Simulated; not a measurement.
{"formula": "Cs2AcPuO6", "space_group": "Fm-3m", "property": "vacancy", "of": {"defect": "Ac vacancy", "charge": 0}, "method": {"name": "r²SCAN supercell, relaxed in a fixed cell", "program": "dft", "known_error": "In 25 pure metals the vacancy's energy was 0.3 eV from the measured one on average and up to 1.1 eV off, and five vacancies other than O's in compounds with a gap were 0.2 to 1.1 eV too low; no alloy or metallic compound was checked, and of magnetic compounds only two oxides, whose O vacancies were 0.3 and 0.9 eV too high."}, "notes": ["It is in an antiferromagnetic supercell of 60 atoms that repeats every 11.1 Å.", "In the compound the chemical potential of Ac is at most its element's, and wherever it is lower, the vacancy costs less by as much.", "Only the neutral defect was calculated, though in a crystal with a gap a charged one may cost less.", "The values leave out spin–orbit coupling.", "The remaining notes are on the crystal's structure and ground state.", "A partly filled 5f shell has several states in r²SCAN, and a calculation can end in one that is up to 0.1 eV per atom above the lowest, with another gap and another ranking of the magnetic orders.", "r²SCAN puts the filled 5f levels of plutonium too high and the empty ones too low, so the real gap may be much wider than r²SCAN's, as it was by 1.5 to 2 eV in our tests of three dioxides.", "With spin–orbit coupling a gap in r²SCAN is usually too narrow, so it needn't be nearer the real one than the gap without.", "r²SCAN can choose the wrong magnetic order, or give one to a crystal that really has none."], "caution": "Some of these results are doubtful; see the notes after them.", "values": {"formation_energy_with_its_atom_put_in_its_element_eV": 11.44, "the_same_with_no_atom_moved_eV": 14.38, "element_as": "fcc Ac (space group Fm-3m)", "change_of_net_moment_muB": 1.0}, "structure": {"cell": {"a": 9.061}, "sites": [["Cs", "8c", 0.25, 0.25, 0.25], ["Ac", "4a", 0, 0, 0], ["Pu", "4b", 0.5, 0.5, 0.5], ["O", "24e", 0.2773, 0, 0]], "relaxed_in": "r²SCAN", "starting_structure": "a calculated one from the Alexandria database"}, "ground_state": {"method": "r²SCAN", "program": "dft", "energy_above_hull_meV_per_atom": 0, "magnetic_order": "antiferromagnetic"}, "notes_on_the_results": {"notes": ["Relaxing moves the nearest atoms: 6 O by between 1.07 Å inwards and 0.26 Å outwards. That counts only the distance from the site, and the whole move is up to 2.10 Å. The distances that shorten by 0.4 Å or more, to under 3.6 Å, are 1 O–O from 3.55 to 1.29 Å, 1 O–Pu from 5.18 to 3.46 Å, 2 O–O from 3.55 to 3.10 Å and 1 O–O from 4.56 to 3.49 Å.", "The crystal's gap in r²SCAN is 1.95 eV, and the vacancy leaves 1.0 electrons in it, about 0.3 eV above the valence band, and 9.0 empty states in it, about 1.3 eV above the valence band (from 0.8 to 1.6 eV in this cell). Further empty levels lie down to about 0.3 eV under the conduction band.", "Many real oxides, nitrides and halides trap a hole on one or two anions beside a cation's vacancy, and a functional without exact exchange tends to spread it. So such a vacancy's empty levels may lie much deeper in the gap, and nothing here shows that it is a shallow acceptor.", "A learned potential (PET-OMat) gave DFT its first guess, and found no other low minimum by pushing the atoms around this vacancy. Two further starting structures for DFT had a new bond between two of the vacancy's anions, or one anion moved into the empty site. One of the first kind gave the lowest form. Also relaxed: the same site from its first guess, 0.23 eV higher (its largest move is O's 0.25 Å).", "The supercell may have ended in another state of the 5f electrons than the perfect crystal, which would shift this energy.", "The remaining notes are on the crystal's structure and ground state.", "The ground state's moments on plutonium are the spins alone, without the orbital moments that spin–orbit coupling brings. The real moments on plutonium, and their order, may be quite different, or they may vanish."]}, "run_times": {"this_property": ["The learned potential PET-OMat, relaxations of a supercell with a vacancy (59 atoms, 1 defect position): 64 s on 16 vCPUs (AMD EPYC).", "r²SCAN relaxation in a fixed cell, 4 runs (5 k-points, spin-polarised): from 7.2 min (60 atoms, 5 steps) to 36 min (59 atoms, 20 steps) on 16 vCPUs (Intel Xeon), summing to 88 min.", "r²SCAN single point, 5 runs (59 atoms, spin-polarised): from 2.7 min to 25 min (both of those: 5 k-points) on 16 vCPUs (Intel Xeon), summing to 58 min.", "r²SCAN single point, 2 runs (20 atoms, spin-polarised): 39 s (15 k-points) and 81 s (60 k-points) on 4 vCPUs (Intel Xeon).", "Together these used 40 vCPU-hours.", "Its runs, timed or not, include those on the perfect crystal, but not any shared ones behind its element's energy."]}}